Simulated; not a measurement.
{"formula": "C16H17ClN4OS", "space_group": "P-1", "property": "refractive index and optical absorption", "method": {"name": "r²SCAN+rVV10 by independent particles, moved to HSE06's gap, without excitons, local fields, phonons or spin–orbit coupling", "program": "dft", "known_error": "In our tests on three crystals of molecules or rare-gas atoms the refractive index was 6 to 9% too high, partly because their relaxed cells are denser than the measured ones."}, "notes": ["Local fields, which are strong in a molecule or a molecular ion, would lower the index most along its bonds, and can halve the birefringence, though they hardly changed a carbonate's.", "The onsets rest on HSE06's gap, which is too narrow in such crystals, and leave out excitons, which lower a real edge and so take back much of that error, or reverse it. In our two tests, that gap lay 0.3 and 0.4 eV above the measured edge of absorption.", "Coordinates of k are in the reciprocal axes of the conventional cell.", "The remaining notes are on the crystal's structure and ground state.", "In a crystal of molecules, the gap in r²SCAN+rVV10 was typically 35 to 45% narrower than by G₀W₀ in our tests."], "values": {"refractive_index_at_long_wavelengths": 1.75, "electronic_permittivity": 3.05, "refractive_index_at_589_nm": 1.79, "refractive_index_at_589_nm_by_polarisation": {"at 37° from a": 1.71, "at 21° from c": 1.74, "at 31° from b": 1.91}, "birefringence_at_long_wavelengths": 0.174, "birefringence_at_589_nm": 0.202, "abbe_number": 23, "onset_of_direct_absorption_at_1_per_μm_eV": 4.05, "onset_above_band_gap_eV": 0.13, "onset_of_direct_absorption_at_10_per_μm_eV": 4.15, "direct_absorption_at_589_nm_per_μm": 0, "efficiency_of_an_ideal_solar_cell_0.5_μm_thick_by_direct_absorption_percent": 0.0}, "structure": {"cell": {"a": 5.803, "b": 11.102, "c": 13.603, "alpha": 71.44, "beta": 84.07, "gamma": 84.13}, "sites": [["C", "2i", -0.0084, 0.1329, 0.1937], ["C", "2i", 0.0517, 0.3464, 0.7005], ["C", "2i", 0.0629, 0.3391, 0.8853], ["C", "2i", 0.0721, 0.6088, 0.2117], ["C", "2i", 0.097, 0.4626, 0.2446], ["C", "2i", 0.1447, 0.2911, 0.4177], ["C", "2i", 0.1904, 0.1134, 0.1274], ["C", "2i", 0.2253, 0.399, 0.3419], ["C", "2i", 0.2466, 0.0062, 0.095], ["C", "2i", 0.2363, 0.4159, 0.1615], ["C", "2i", 0.2655, 0.2301, 0.5052], ["C", "2i", 0.3075, 0.2251, 0.1017], ["C", "2i", 0.4014, 0.8914, 0.6793], ["C", "2i", 0.4313, 0.4447, 0.3552], ["C", "2i", 0.4463, 0.6146, 0.5576], ["C", "2i", 0.4697, 0.2779, 0.5164], ["H", "2i", -0.0137, 0.254, 0.4077], ["H", "2i", 0.0751, 0.5736, 0.7426], ["H", "2i", 0.0601, 0.2427, 0.722], ["H", "2i", 0.0353, 0.615, 0.3715], ["H", "2i", 0.0277, 0.6364, 0.0483], ["H", "2i", 0.0883, 0.2355, 0.9071], ["H", "2i", 0.2339, 0.3775, 0.871], ["H", "2i", 0.2304, 0.3742, 0.6849], ["H", "2i", 0.1995, 0.148, 0.5649], ["H", "2i", 0.2453, 0.6448, 0.1934], ["H", "2i", 0.3168, 0.8959, 0.6102], ["H", "2i", 0.2883, 0.5777, 0.5469], ["H", "2i", 0.4365, 0.7922, 0.7248], ["H", "2i", 0.4183, 0.7989, 0.9974], ["H", "2i", 0.459, 0.6493, 0.976], ["H", "2i", 0.4966, 0.528, 0.2967], ["H", "2i", 0.4384, 0.0603, 0.343], ["O", "2i", 0.3999, 0.4692, 0.1074], ["N", "2i", -0.0164, 0.2425, 0.2116], ["N", "2i", 0.1785, 0.3005, 0.1548], ["N", "2i", 0.2862, 0.9145, 0.0708], ["N", "2i", 0.5003, 0.2593, 0.0424], ["S", "2i", 0.221, 0.9738, 0.7574], ["Cl", "2i", 0.3758, 0.7976, 0.3747]], "relaxed_in": "r²SCAN+rVV10", "starting_structure": "a measured one from the Crystallography Open Database"}, "ground_state": {"method": "r²SCAN+rVV10", "program": "dft", "energy_above_hull_meV_per_atom": 247, "magnetic_order": "none"}, "notes_on_the_results": {"notes": ["Every transition is moved up by 0.85 eV, which makes the least direct gap 4.03 eV, as in HSE06. The band gap in HSE06 is 3.93 eV, and without phonons nothing is absorbed between the two.", "The transition across r²SCAN+rVV10's least direct gap, at the zone-boundary point k = (0, 0.5, 0.5), is forbidden or nearly so: its Kane energy 2|p|²/m is under 0.01 eV. The first transition at that point whose mean Kane energy is 1 eV or more lies 1.46 eV higher.", "Some polarisation reaches 1 per μm at 4.04 eV, and each has done so by 4.41 eV. But they don't all reach it at once until 4.75 eV.", "Up to 11 eV, the mean ε₂, smoothed by 0.1 eV, has peaks of 2.0 at 4.5 eV, 1.3 at 4.8 eV, 3.5 at 5.5 eV and 2.9 at 6.3 eV.", "The remaining notes are on the crystal's structure and ground state.", "Its volume ends 7% smaller than in the measured structure from which it began. The calculation leaves out thermal and zero-point expansion."]}, "run_times": {"this_property": ["HSE06 single point with band energies (80 atoms, 8 k-points, bands at 4 k-points): 39 s on 32 vCPUs (Intel Xeon).", "r²SCAN+rVV10 single point with independent-particle optics (80 atoms, 24 k-points, 12-point k-mesh for the optics, 317 bands, k·p interpolation between the k-points): 31 s on 16 vCPUs (AMD EPYC).", "r²SCAN+rVV10 single point with independent-particle optics (80 atoms, 24 k-points, 1 k-point for the optics, 113 empty bands): 29 s on 16 vCPUs (AMD EPYC).", "Together these used 37 vCPU-minutes."]}}